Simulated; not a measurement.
{"material": "amorphous Zr₅₆Ti₂₃Al₂₁ oxide", "nominal_atomic_percent": {"Al": 7.25, "O": 65.46, "Ti": 7.94, "Zr": 19.34}, "how_its_cells_were_made": "The learned potential PET-MAD-S 1.6 cooled 6 melts of about 100 atoms (starting temperature 3500 to 4000 K) at 76 to 87 K/ps, with its pressure corrected to DFT's, to 45% of their starting temperature, and then to 300 K in a few ps. VASP, in r²SCAN+rVV10 without spin, then relaxed each glass's atoms and volume at 0 K. Springs kept the hot anions from pairing. So fast a quench leaves more disorder than a real glass has, and the composition may really crystallise or unmix.", "cells": 6, "density": {"method": "The volume that VASP's r²SCAN+rVV10 gave after the learned potential's quench.", "known_error": "It was 4% from the measured density (root mean square) in 45 oxide glasses and dense films.", "g_per_cm3": 4.72}, "thermal_conductivity": {"method": "Calculated by the harmonic theory of Allen and Feldman, in r²SCAN+rVV10 without spin, by our plane-wave PAW DFT code. That relaxed each cell's atoms again at its volume, to 0.003 eV/Å, and found its force constants by perturbation theory, at 500 eV and Γ. They were interpolated to 4×4×4 wavevectors, with the long-ranged forces of the Born charges. A mode's diffusivity sums its couplings to the others by the heat flux, and we gave that sum's delta function a Gaussian's standard deviation of 1.2 to 1.3 meV, which is four spacings of the lower half of the modes. The modes have Bose–Einstein statistics, and the structure is frozen at every temperature. Anharmonicity, the long free paths of sound waves, any electrons' heat and a film's interfaces are left out.", "known_error": "It usually reads low, and it failed its check on films. For about 55 bulk oxide glasses at room temperature, it gave a median 0.8 of the measured value, and 0.65 to 1.1 for eight in ten. About a quarter of those were measured as diffusivities, which we multiplied by our own heat capacities. For 19 oxide and nitride films the median was 0.8 too, but that range was 0.5 to 1.6, and it predicted the changes between one laboratory's films no better than assuming none. In–Zn and In–Ga–Zn oxides read 0.45 to 0.75, and no oxide of Hf or Zr could be checked. Other temperatures are nearly unchecked, and the cold values can be much lower still, as Si₃N₄'s was at 100 K.", "numerical_tests": "In tests on three to fourteen oxide cells each, other k-points, a higher cutoff or HSE06 moved the value at 300 K by under 2%. Twice the atoms moved Al₂O₃'s by 2%, and SiO₂'s by −1 ± 8%. VASP's force constants, with our own sum, agreed within 3% in two cells.", "cautions": ["Some of these results are doubtful; see the notes after them."], "at_300_k_w_per_m_k": 1.09, "its_standard_error_over_the_cells": 0.02, "by_cell_at_300_k_w_per_m_k": {"1": 1.02, "2": 1.14, "3": 1.13, "4": 1.07, "5": 1.1, "6": 1.06}, "thermal_diffusivity_at_300_k_mm2_per_s": 0.429, "by_temperature_w_per_m_k": {"100 K": 0.49, "150 K": 0.716, "200 K": 0.881, "250 K": 1.0, "300 K": 1.09, "400 K": 1.19, "500 K": 1.25, "600 K": 1.29}, "notes_on_the_results": {"cautions": ["In cell 5, some interpolated modes away from Γ are imaginary, and are left out."]}}, "minimum_thermal_conductivity": {"method": "Cahill and Pohl's formula, for comparison, with the speeds of sound from Voigt's averages of VASP's r²SCAN+rVV10 elastic constants. For those a learned potential proposed how the ions follow a strain.", "known_error": "For about 75 oxides and nitrides, the value at 300 K was a median 1.0 times the measured one, and 0.7 to 1.6 for eight in ten. Such cells' Young's moduli average about a fifth under the measured ones, so the speeds are probably a tenth low.", "longitudinal_and_transverse_speeds_km_per_s": [6.07, 3.17], "at_300_k_w_per_m_k": 1.1, "at_high_temperature_w_per_m_k": 1.3}, "thermodynamics": {"method": "Our harmonic sums over the same r²SCAN+rVV10 modes of our DFT code, at constant volume.", "known_error": "They weren't checked against measurements. They leave out anharmonicity, expansion, the glass transition and the configurational entropy.", "heat_capacity_j_per_g_k": {"100 K": 0.192, "150 K": 0.312, "200 K": 0.409, "250 K": 0.482, "300 K": 0.537, "400 K": 0.607, "500 K": 0.647, "600 K": 0.672}, "vibrational_entropy_at_300_k_j_per_k_and_mole_of_atoms": 17.3, "zero_point_energy_mev_per_atom": 74.1}, "vibrations": {"method": "Our sums over the same harmonic r²SCAN+rVV10 modes and Allen–Feldman diffusivities of our DFT code, with the cells pooled. A participation ratio is 1 where all atoms share a mode's energy equally.", "known_error": "They weren't checked against measurements. In four cells of various glasses, VASP's wavenumbers agreed within about 5 cm⁻¹ (root mean square). So small a cell describes the lowest band poorly, and overstates a localised mode's participation ratio.", "columns": ["per cent of the modes", "their mean diffusivity in mm²/s", "per cent of the conductivity at 300 K", "their mean participation ratio at Γ", "per cent of the infrared intensity at Γ, by the Born charges of every cell"], "by_wavenumber_per_cm": {"0 to 100": [5.1, 0.858, 14.0, 0.27, 1.0], "100 to 200": [15.8, 0.526, 25.5, 0.35, 4.5], "200 to 300": [17.3, 0.435, 21.4, 0.45, 14.5], "300 to 400": [15.6, 0.365, 14.5, 0.45, 20.5], "400 to 500": [14.9, 0.335, 11.1, 0.41, 22.7], "500 to 600": [12.0, 0.297, 6.7, 0.35, 17.2], "600 to 700": [7.8, 0.3, 3.6, 0.31, 8.9], "700 to 800": [6.8, 0.293, 2.4, 0.26, 5.9], "800 to 900": [3.7, 0.213, 0.8, 0.11, 3.5], "900 to 1000": [0.7, 0.206, 0.1, 0.03, 1.2], "1000 to 1100": [0.1, 0.033, 0.0, 0.02, 0.1]}}, "dielectric_response": {"method": "Perturbation theory in r²SCAN+rVV10 by our DFT code, on a shifted 2×2×2 mesh, with the ions' part from the harmonic modes at Γ. One soft mode can dominate that part in a cell, so these are medians over every cell.", "known_error": "These weren't themselves checked against measurements. In 356 oxide cells both constants were a median 2% above those of a method in VASP, whose static constant erred by about 25% against measured oxides. That one was 1.6 to 1.8 times too high for five of nine films with much La or Zr, and only 0.4 to 0.6 of the four highest measured constants, those of Nb₂O₅, SrTa₂O₆, LaLuO₃ and a bismuth borate.", "electronic_dielectric_constant": 4.5, "static_dielectric_constant": 23.5, "mean_born_charges_e": {"Al": 3.12, "O": -2.44, "Ti": 4.74, "Zr": 5.17}}, "run_times": ["r²SCAN+rVV10 relaxation, perturbation theory with a field and Allen–Feldman sums in our DFT code, 6 runs (96 to 104 atoms): 426 to 549 s each on 16 vCPUs (AMD EPYC)."]}